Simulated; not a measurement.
{"formula": "Cs2NaTl3Cl6", "space_group": "C2/m", "property": "relaxed structure and formation energy", "method": {"name": "r²SCAN+rVV10", "program": "our DFT code"}, "notes": ["A learned potential took the relaxation's first steps, and DFT finished it. No distortion of lower symmetry was looked for, except any that an order of spins or orbitals brings, so the crystal may be unstable against one.", "The values with spin–orbit coupling rest on a further run, with no atom moved. All the others leave it out. In our tests on six compounds, our DFT code and VASP differed by 0.01 eV per atom on average in the coupling's effect on the formation energy.", "The hull is built from a list of measured and predicted phases of these elements, in the same method. Most of those were relaxed by a learned potential and then loosely by DFT, which in a few left the potential's cell as it was.", "Without spin–orbit coupling, which lowers free atoms of Tl, Pb, Bi and Po, the cohesive energy is too high.", "A label such as Tl1 counts that element's sites, in the structure's order.", "The formation energy is relative to bcc Cs, bcc Na, hcp Tl and Cl₂ molecules.", "Our list of phases has no other structure of this formula, so none was compared.", "Without spin–orbit coupling, the gap in r²SCAN+rVV10 of a halide of Tl or Pb is typically about 10% too narrow.", "With spin–orbit coupling a gap in r²SCAN+rVV10 is usually too narrow, so it needn't be nearer the real one than the gap without."], "values": {"formation_energy_eV_per_atom": -1.687, "energy_above_hull_meV_per_atom": 58, "cohesive_energy_eV_per_atom": 3.16, "band_gap_eV": 3.7, "gap_is_direct": false, "least_direct_gap_eV": 3.77, "density_g_per_cm3": 4.66, "volume_Å3_per_atom": 33.1, "magnetic_order": "none", "formation_energy_with_spin_orbit_eV_per_atom": -1.643, "band_gap_with_spin_orbit_eV": 3.52, "least_direct_gap_with_spin_orbit_eV": 3.59, "dimensions_of_bonding": 3, "is_polar": false, "nearest_neighbours_Å": {"Na–Cl": 2.84, "Tl–Cl": 3.05, "Cs–Cl": 3.36}, "neighbours": {"Cs": "6 Cl (2 at 3.36, 2 at 3.37 and 2 at 3.40 Å) [CsCl₆ octahedron, angles 76 to 97°]", "Na": "6 Cl (4 at 2.84 and 2 at 3.03 Å) [NaCl₆ octahedron, angles 86 to 94°]", "Tl1": "6 Cl (4 at 3.13 and 2 at 3.41 Å) [TlCl₆ octahedron, angles 77 to 103°]", "Tl2": "6 Cl (2 at 3.05, 2 at 3.11 and 2 at 3.57 Å)", "Cl1": "1 Na at 3.03 Å, 3 Tl (2 at 3.05 and 1 at 3.41 Å) and 2 Cs at 3.40 Å", "Cl2": "1 Na at 2.84 Å, 3 Tl (1 at 3.11, 1 at 3.13 and 1 at 3.57 Å) and 2 Cs at 3.36 and 3.37 Å"}, "lowest_mixture_of_other_formulas": [{"formula": "TlCl", "space_group": "Pm-3m", "share_of_atoms": 0.5, "formation_energy_eV_per_atom": -1.214, "structure_is_from": "the Materials Project"}, {"formula": "CsCl", "space_group": "Pm-3m", "share_of_atoms": 0.333, "formation_energy_eV_per_atom": -2.341, "structure_is_from": "the Materials Project"}, {"formula": "NaCl", "space_group": "Fm-3m", "share_of_atoms": 0.167, "formation_energy_eV_per_atom": -2.147, "structure_is_from": "the Materials Project"}], "energy_above_that_mixture_meV_per_atom": 58}, "structure": {"cell": {"a": 8.044, "b": 13.74, "c": 7.644, "beta": 109.89}, "sites": [["Cs", "4g", 0, 0.3354, 0], ["Na", "2a", 0, 0, 0], ["Tl", "2d", 0, 0.5, 0.5], ["Tl", "4h", 0, 0.1689, 0.5], ["Cl", "4i", 0.2061, 0, 0.7339], ["Cl", "8j", 0.2201, 0.142, 0.2386]], "relaxed_in": "r²SCAN+rVV10", "before_relaxation": {"source": "a calculated one from the Alexandria database", "space_group": "C2/m", "cell": {"a": 8.127, "b": 14.23, "c": 7.945, "beta": 110.24}, "sites": [["Cs", "4g", 0, 0.3313, 0], ["Na", "2a", 0, 0, 0], ["Tl", "2d", 0, 0.5, 0.5], ["Tl", "4h", 0, 0.1585, 0.5], ["Cl", "4i", 0.2188, 0, 0.741], ["Cl", "8j", 0.2235, 0.1415, 0.2396]]}}, "notes_on_the_results": {"notes": ["Through its 6 Cl, Na shares edges with 6 Tl, and corners with 6 Tl. Through its 6 Cl, each Tl shares edges with 2 Na and 6 Tl, and corners with 2 Na. That count leaves out Cs.", "No moments survive from a start with parallel spins.", "The band gap is indirect, from a point near k = (0.59, 0, −0.03) to the zone-boundary point k = (0, 0, 0.5). The least direct gap lies at the zone-boundary point k = (0, 0, 0.5). Here k is in the reciprocal axes of the conventional cell."], "on_the_method": {"known_error": "On compounds with a large volume per atom in our tests, it missed measured formation enthalpies by 0.06 eV per atom and volumes by 1.7% on average. Its competing phases and elements may have used any of our builds. Put on one zero, their energies agreed within 0.13 meV per atom in nine of ten, but about one magnetic run in fifty ended in another state."}}, "run_times": {"relaxation_and_ground_state": ["The learned potential PET-MAD, first guess at the structure, which DFT may not use (12 atoms): 13 s on 4 vCPUs (AMD EPYC).", "Our DFT code, r²SCAN+rVV10 single point, 2 runs (12 atoms, 3×3×3 k-mesh): 9 s and 25 s (spin-polarised) on 4 vCPUs (Intel Xeon).", "Our DFT code, r²SCAN+rVV10 relaxation, 2 runs (12 atoms): 10 s (96 k-points, 2 steps) and 11 s (3×3×3 k-mesh, 8 steps) on 16 vCPUs (Intel Xeon).", "Our DFT code, r²SCAN+rVV10 single point with band energies, 3 runs (12 atoms, 3×3×3 k-mesh): from 4 s (bands at 30 k-points) to 10 s (bands at 80 k-points) on 16 vCPUs, summing to 23 s.", "Our DFT code, r²SCAN+rVV10+SOC single point with band energies, 2 runs (12 atoms, 3×3×3 k-mesh): 8 s (with a search for the band edges over many further k-points) and 19 s (bands at 12 k-points) on 16 vCPUs.", "Together these used 22 vCPU-minutes."]}}